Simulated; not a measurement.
{"formula": "C8H14O4", "space_group": "P1", "property": "orbital make-up of the electronic states", "method": {"name": "r²SCAN+rVV10, with Löwdin's projections of the states", "program": "our DFT code", "known_error": "In our tests on 61 crystals, our DFT code and VASP agreed within 0.05 eV on a centre and 1 point on a share nine times in ten, but another choice of orbitals often changes a share by 10 to 60% of itself, and typically moves a centre by 0.1 eV, or by 0.3 for an early metal's d and 0.7 for a metal's p."}, "notes": ["Our DFT code projects the states on free atoms' orbitals, made orthogonal by Löwdin's method, and our own script averages over energy, so counts and shares are approximate.", "A shell's centre is the mean energy of the middle 80% of its filled states, over all its element's atoms, and its marks are the means around their 10% and 90% points. Its count includes its share of the bonds, so a formally empty shell has one too.", "What a shell has below the lowest energy that is counted, as in the 2s bands of N, O and F, is left out, so its count can be short.", "Energies are from the valence-band top, and states are counted down to −12 eV. A shell may have gaps between its marks, so its centre is a mean and needn't be a level. Weight in a distant band can pull a mark far out, and the centre too.", "The shares of the highest filled and the lowest empty state are means over any states that are degenerate with them. Those within 0.3 eV can differ, since a flatter band nearby can outweigh that state.", "The rest of the states lies in shells that aren't named, such as most elements' outer s, or in no orbital, as between the atoms.", "The remaining notes are on the crystal's structure and ground state.", "In a crystal of molecules, the gap in r²SCAN+rVV10 was typically 35 to 45% narrower than by G₀W₀ in our tests."], "values": {"filled_shells": {"C 2p": {"electrons_per_atom": 2.8, "centre_eV": -4.03, "lower_mark_eV": -7.9, "upper_mark_eV": -1.1}, "H 1s": {"electrons_per_atom": 0.6, "centre_eV": -4.43, "lower_mark_eV": -9.0, "upper_mark_eV": -1.3}, "O 2p": {"electrons_per_atom": 4.7, "centre_eV": -3.27, "lower_mark_eV": -7.7, "upper_mark_eV": -0.3}}, "shares_within_0.3_eV_of_the_valence_band_top_percent": {"O 2p": 66, "C 2p": 26, "H 1s": 5, "the rest": 2}, "shares_within_0.3_eV_of_the_conduction_band_bottom_percent": {"C 2p": 50, "O 2p": 32, "H 1s": 10, "the rest": 8}, "shares_of_the_highest_filled_state_percent": {"O 2p": 59, "C 2p": 32, "H 1s": 7, "the rest": 2}, "shares_of_the_lowest_empty_state_percent": {"C 2p": 51, "O 2p": 32, "H 1s": 10, "the rest": 8}}, "structure": {"cell": {"a": 5.622, "b": 6.106, "c": 6.42, "alpha": 93.11, "beta": 93.82, "gamma": 109.59}, "sites": [["C", "1a", 0, 0, 0], ["C", "1a", -0.0213, 0.8463, 0.1834], ["C", "1a", 0.1038, 0.2557, 0.0845], ["C", "1a", 0.2351, 0.899, 0.3076], ["C", "1a", 0.3637, 0.314, 0.2054], ["C", "1a", 0.3573, 0.1564, 0.3821], ["C", "1a", 0.6467, 0.7005, 0.7637], ["C", "1a", 0.7477, 0.9448, 0.8691], ["H", "1a", 0.1142, 0.3678, 0.9557], ["H", "1a", 0.1144, 0.8014, 0.8106], ["H", "1a", 0.2053, 0.1172, 0.6559], ["H", "1a", 0.2153, 0.7937, 0.4418], ["H", "1a", 0.3361, 0.4635, 0.6383], ["H", "1a", 0.3634, 0.8496, 0.2089], ["H", "1a", 0.4334, 0.4957, 0.2704], ["H", "1a", 0.5002, 0.2944, 0.0985], ["H", "1a", 0.5511, 0.1915, 0.4528], ["H", "1a", 0.6028, 0.9734, 0.9609], ["H", "1a", 0.7712, 0.0652, 0.7448], ["H", "1a", 0.8432, 0.8789, 0.2852], ["H", "1a", 0.9028, 0.6623, 0.1257], ["H", "1a", 0.9696, 0.2873, 0.1881], ["O", "1a", 0.1835, 0.9643, 0.867], ["O", "1a", 0.2123, 0.2177, 0.5383], ["O", "1a", 0.3999, 0.6288, 0.713], ["O", "1a", 0.7784, 0.5816, 0.7253]], "relaxed_in": "r²SCAN+rVV10", "starting_structure": "a measured one from the Crystallography Open Database"}, "ground_state": {"method": "r²SCAN+rVV10", "program": "our DFT code", "energy_above_hull_meV_per_atom": 111, "magnetic_order": "none"}, "notes_on_the_results": {"notes": ["The remaining notes are on the crystal's structure and ground state.", "Its volume ends 7% smaller than in the measured structure from which it began. The calculation leaves out thermal and zero-point expansion."]}, "run_times": {"this_property": ["Our DFT code, r²SCAN+rVV10 single point with density of states (26 atoms, 100 k-points, 990-point k-mesh for the density of states): 64 s on 16 vCPUs (AMD EPYC)."]}}